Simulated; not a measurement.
{"formula": "BaIn6Bi4", "space_group": "P-6m2", "property": "optical response and colour of a metal", "method": {"name": "r²SCAN+rVV10", "program": "dft", "known_error": "In our tests on 21 metals, its reflectance near 633 nm missed the measured one by 4 percentage points in the median, but by 19 to 28 in copper, TiN and AuAl₂, and in an earlier test by 38 in VN."}, "notes": ["The spectrum is that of independent particles, without local fields or spin–orbit coupling. The free electrons' damping isn't calculated, but taken as 0.1 eV. The transitions between bands are smeared by 0.1 eV, and their lifetimes, which would smooth peaks and dips, are left out.", "A reflectance is a flat surface's at normal incidence, and the colour is that of its mirror reflection in daylight. They and ε are means over polarisations. The film is free-standing and has that mean ε, and the sunlight is AM1.5G. The sphere is far smaller than the wavelength, and a value for a range is a mean over photon energy. The dip is the lowest clear local minimum from 390 to 750 nm, and its place is only rough.", "The lowest plasmon is taken as the first energy at which ε₁ rises through zero with an ε₂ under 2, or under 5 if that zero is sharp. The strongest peak of energy loss can lie far higher. Over 8 eV ε₁ often grazes zero, so the plasmon can be many eV wide, and another zero could have counted. Its energy hasn't been tested against measurement."], "values": {"unscreened_plasma_energy_of_free_electrons_eV": 2.25, "least_unscreened_plasma_energy_over_polarisations_eV": 2.15, "polarisation_of_plasmon_and_onset": "along c", "lowest_plasmon_eV": 10.76, "interband_onset_eV": null, "reflectance_percent": {"450 nm": 65, "550 nm": 64, "633 nm": 66, "650 nm": 65}, "permittivity_at_633_nm": {"ε1": -6.7, "ε2": 38}, "dip_in_reflectance": {"wavelength_nm": 740, "reflectance_percent": 60}, "interband_ε2": {"0.5 eV": 87, "0.75 eV": 56, "1 eV": 51, "1.25 eV": 41, "1.5 eV": 37, "2 eV": 35, "3 eV": 19, "5 eV": 3.5}, "plasmonic_quality_−ε1/ε2_at_633_nm": 0.18, "colour_CIELAB": {"L*": 84, "a*": 2, "b*": 0, "C*": 2}, "sunlight_absorbed_by_an_opaque_piece_percent": 35, "daylight_through_a_10_nm_film_percent": 14, "width_of_hyperbolic_range_eV": 0.0, "absorption_of_a_small_sphere_in_water_um2_per_um3": {"400 to 700 nm": 9.8, "700 to 1350 nm": 3.7}, "mean_interband_ε2_from_800_to_2500_nm": 51}, "structure": {"cell": {"a": 9.245, "c": 4.793}, "sites": [["Ba", "1a", 0, 0, 0], ["In", "3j", 0.5437, 0.4563, 0], ["In", "3k", 0.2006, 0.7994, 0.5], ["Bi", "1c", "1/3", "2/3", 0], ["Bi", "3k", 0.817, 0.183, 0.5]], "relaxed_in": "r²SCAN+rVV10", "starting_structure": "a calculated one from the Alexandria database"}, "ground_state": {"method": "r²SCAN+rVV10", "program": "dft", "energy_above_hull_meV_per_atom": 107, "magnetic_order": "none"}, "notes_on_the_results": {"notes": ["The free electrons' plasma energy is 2.25 eV (2.1 across c and 2.4 along c). The plasmon is given for light polarised along c, where the crystal conducts best. That polarisation's ε₁ first rises through zero at 0.87 eV, but with an ε₂ of 33 that is too damped to count as a plasmon. The lowest zero that is sharp, or has little loss, is the plasmon at 10.76 eV.", "For light polarised along c, the ε₂ of the transitions between bands is already over 1 at 0.3 eV, the lowest energy that is looked at, so no onset is given. A clear window, in which it stays under 1 just above the plasmon, is looked for only where the plasmon lies under 5 eV.", "At 633 nm, by axis, ε is −11 + 41i across c and 1.9 + 32i along c. Depending on the polarisation, it reflects 69% across c and 60% along c, a contrast of 9 points.", "The absorption of a small sphere of it in water has no strong, clear peak between 0.5 and 5 eV, but rises to 98 μm² per μm³ by 5 eV. The sphere's plasmon needs ε₁ near −3.5 and a small ε₂.", "From 0.3 eV, the lowest energy that is looked at, to 0.86 eV, ε₁ is negative for one polarisation and positive for another, and that is the widest of several such stretches. But to count as hyperbolic it has to be larger in size than ε₂ in both, and no such range is 0.05 eV wide. Within that stretch it comes nearest at 0.37 eV, where ε is 39 + 95i across c and −53 + 131i along c."]}, "run_times": {"this_property": ["r²SCAN+rVV10 single point with independent-particle optics (11 atoms, 225 k-points, 175 bands, k·p interpolation between the k-points): 1.9 min on 4 vCPUs (Intel Xeon)."]}}